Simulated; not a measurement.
{"fragment": "CHCHC", "formula": "C3H2", "face": "ε-TaN(10-11)", "about": "Part of a network of reactions for the thermal atomic layer deposition of TaN on itself. The slab was cut from the crystal at rev-vdW-DF2's lattice (a = 5.210, c = 2.913 Å), and is 9.2 Å thick, with its lowest 58% of atoms held and N outermost. In rev-vdW-DF2 it had the lowest surface energy of 12 endings with the film's own formula, of 4 low-index faces that aren't polar, each in its smallest cell. In rev-vdW-DF2's tests of this slab with Cl, CO and an adatom, a finer k-mesh than the energies' moved an energy of adsorption by up to 0.02 eV (0.7%), a wider cell (where the site was the same) by 0.006 eV (0.3%), and more held layers by 0.03 eV (1.1%), where the percentages are of those energies' mean size. Vibrations are taken on a rigid slab, so by the reduced mass the stretch of a bond to one of its N, other than H's, can be a quarter or more too low. The film is taken to be this form of the crystal, though it may grow in another, or be amorphous.", "method": "Plane-wave PAW DFT. rev-vdW-DF2 made the structures and vibrations, from starts that learned potentials proposed, and r²SCAN+rVV10, optB88-vdW and RPBE are single points on those structures. optB88-vdW is close kin to rev-vdW-DF2, so their agreement shows little, and RPBE has no dispersion, so it binds large fragments too weakly. A star marks what is adsorbed. Each fragment is alone in its cell on a clean face, where a film that grows is crowded and rough. Energies are electronic, with no zero-point energy unless they say so. The slab is Ta48N48, with its lowest 56 atoms held, in a cell of 1.12 nm² by 25 Å, with a dipole correction. Its k-mesh is 2×2 shifted for structures and 3×3 shifted for energies, which are extrapolated from a Gaussian smearing of 0.2 eV. Each energy had a search for lower electronic states. rev-vdW-DF2's also tested for a magnet, and the other methods have spin only where it found one. Free molecules and solids were relaxed in rev-vdW-DF2 too, in cells and meshes of their own, and each method has one cutoff for them and the slab. Atoms count as bonded within 1.22 times the sum of their covalent radii plus 0.1 Å, and hollows of different stacking aren't told apart. Wavenumbers are with the slab held still, so by the reduced mass the stretch of a bond to one of its atoms is too low, by up to about half where that atom is much the lighter.", "search": "The learned potential PET-MAD relaxed 112 starts, which were made by docking it at random sites. It then tried 64 changes to the lowest. Another learned potential relaxed 144 more starts. DFT relaxed 4 of the proposed structures.", "known_errors": ["Against 9 binding energies of H, O and small molecules on Ru, Rh and Ir, derived from measurements, the mean absolute error was 0.33 eV (29% of the mean size) in rev-vdW-DF2, 0.49 (43%) in r²SCAN+rVV10, 0.33 (29%) in optB88-vdW and 0.29 (25%) in RPBE. In rev-vdW-DF2, all of them were too strong. RPBE's error is mostly that of NH₃ and two alkanes, which it binds too weakly or not at all. In rev-vdW-DF2, 7 differences between them of over 0.2 eV (0.61 on average) were 25% off, and 100% had the right sign. So rev-vdW-DF2 missed our pass mark (0.2 eV and 25%, with differences under 50% off and 85% right in sign). Trends between faces are barely tested. No measured case had a halogen, a precursor or a large ligand, or was on Mo or a compound.", "A random 75 early fragments were searched again, about three times as hard and from another seed. In rev-vdW-DF2 that found a state over 0.1 eV lower (3% of a mean formation energy) in 6 of them, by at most 0.8 eV. The larger ones among them had had about 50 to 65 starts on PET-MAD, where later ones have 112."], "first_starts_that_became_something_else_on_PET-MAD": {"cyclo[CCHCH]*": 12, "C2H2* + C*": 1, "CHC* + CH*": 1, "CH2CC*": 1, "others": 1}, "formation_energy_eV": {"reaction": "3 CH4(g) → CHCHC* + 5 H2(g)", "rev-vdW-DF2": 2.73, "r²SCAN+rVV10": 2.98, "optB88-vdW": 2.76, "RPBE": 3.79, "range": "1.06 eV, 35% of their mean size (0.25 eV without RPBE)", "signs": "agree"}, "in_rev-vdW-DF2": {"bonded": "C to 1 N and 2 Ta; C to 2 Ta (×2)", "bonds_to_the_slab_Å": {"C1–N(s)": [1.45], "C1–Ta(s)": [2.07, 2.26], "C2–Ta(s)": [2.45, 2.49], "C4–Ta(s)": [2.17, 2.28]}, "own_bonds_Å": {"C1–C2": 1.47, "C2–H3": 1.1, "C2–C4": 1.49, "C4–H5": 1.1}, "bader_charge_e": -1.22, "bader_charges_e": {"C1": -0.3, "C2": -0.28, "H3": 0.03, "C4": -0.72, "H5": 0.04}, "work_function_eV": {"clean": 4.28, "with_it": 4.41}, "d_band_centre_of_the_bonded_atoms_when_clean_eV": 0.9, "largest_move_of_a_slab_atom_Å": 0.21, "wavenumbers_cm-1": "284 345 379 499 538 588 608 718 848 966 1033 1169 1247 2938 3013", "poses_and_their_eV_above_it_on_the_structures_mesh": [["C to 1 N and 2 Ta; C to 2 Ta (×2)", 0.0], ["C to 3 Ta; C to 1 N and 1 Ta", 0.0], ["C to 3 Ta; C to 1 Ta; C to 2 Ta", 0.12]], "structure_Å": "C1 0.00 0.00 0.59; C2 -0.10 1.42 0.96; H3 0.64 1.77 1.70; C4 -1.46 2.02 0.90; H5 -1.95 2.32 1.83; Ta(s) 0.80 0.98 -1.28; Ta(s) -0.53 -1.64 -0.56; N(s) 1.24 -0.61 0.16; Ta(s) -0.54 3.40 -0.49; Ta(s) -2.71 0.99 -0.71"}, "run_times": ["a search for a fragment's poses with the learned potential PET-MAD (101 atoms): 476 s on 16 vCPUs (Intel Xeon).", "relaxations with a learned potential, and not DFT (101 atoms): 29 s on one shared H100.", "rev-vdW-DF2 relaxation of a slab, 5 runs (96 to 101 atoms): 72 to 300 s each on 16 vCPUs (AMD EPYC, Intel Xeon).", "rev-vdW-DF2 single point on a slab, with a search for lower electronic states, 4 runs (96 to 101 atoms): 51 to 1,596 s each on 16 vCPUs (AMD EPYC, Intel Xeon).", "r²SCAN+rVV10 single point on a slab, with a search for lower electronic states, 2 runs (96 to 101 atoms): 398 to 514 s each on 16 vCPUs (Intel Xeon).", "optB88-vdW single point on a slab, with a search for lower electronic states, 2 runs (96 to 101 atoms): 78 to 366 s each on 16 vCPUs (AMD EPYC, Intel Xeon).", "RPBE single point on a slab, with a search for lower electronic states, 2 runs (96 to 101 atoms): 86 to 153 s each on 16 vCPUs (Intel Xeon).", "rev-vdW-DF2 force constants of an adsorbate by finite differences in the DFT code (101 atoms): 1,137 s on 16 vCPUs (AMD EPYC)."]}